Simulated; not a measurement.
{"formula": "Pd9Sn2Te", "space_group": "P4/mmm", "property": "Bader charges", "method": {"name": "r²SCAN, with Bader's analysis of the density", "program": "our DFT code", "known_error": "In our tests on over 100 crystals, our DFT code's and VASP's mean charges of an element differed by 0.01 e in the median, and by about 0.3 e at most, in perchlorates, where our DFT code's match a calculation with all the electrons."}, "notes": ["Sites are numbered by element in the order of the structure's list, and are given only where an element's atoms differ by 0.05 e or more.", "A Bader charge is not an oxidation state: in a salt it's usually smaller, and in an alloy it also counts how the atoms share the space.", "Our own script averages the atoms' charges, and gives any maximum of the density on a bond between two like atoms of a non-metal or metalloid to those atoms.", "Electrons between the atoms, as in an electride, count as an atom's unless the density has a maximum there.", "The values leave out spin–orbit coupling."], "values": {"mean_charges_e": {"Pd": -0.23, "Sn": 0.87, "Te": 0.28}, "charges_of_unlike_sites_e": {"Pd1": -0.11, "Pd2": -0.29, "Pd3": -0.27, "Pd4": -0.2}, "mean_basin_volumes_Å3": {"Pd": 16.1, "Sn": 15.5, "Te": 19.4}}, "structure": {"cell": {"a": 4.025, "c": 12.058}, "sites": [["Pd", "1a", 0, 0, 0], ["Pd", "2e", 0, 0.5, 0.5], ["Pd", "2g", 0, 0, 0.3349], ["Pd", "4i", 0, 0.5, 0.172], ["Sn", "2h", 0.5, 0.5, 0.3355], ["Te", "1c", 0.5, 0.5, 0]], "relaxed_in": "r²SCAN", "starting_structure": "a calculated one from the Alexandria database"}, "ground_state": {"method": "r²SCAN", "program": "our DFT code", "energy_above_hull_meV_per_atom": 41, "magnetic_order": "none"}, "run_times": {"this_property": ["Our DFT code, r²SCAN single point with Bader charges (12 atoms, 432 k-points): 47 s on 4 vCPUs (Intel Xeon)."]}}